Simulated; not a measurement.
{"formula": "Tl3NpI8", "space_group": "C222", "property": "electric field gradients and quadrupole couplings", "method": {"name": "r²SCAN+U (U = 1 eV on Np)", "program": "dft", "known_error": "In our tests on 74 crystals, none a known magnet or with a U, 83 quadrupole couplings lay typically 10% from the measured ones, but small ones can be far off, and in four salts with nearly degenerate d orbitals Fe's Mössbauer splittings were mostly 1.6 to 3 times too large."}, "notes": ["The gradients are for atoms at rest. Vzz is the tensor's principal value of largest size. A coupling is the size of eQVzz/h, for the isotope's tabulated quadrupole moment Q (Stone, IAEA, INDC(NDS)-0833, 2021). A site's number counts its element's sites in the structure's order.", "Spin–orbit coupling is left out, which can move the gradients at and beside Tl, Np and I. In our tests it moved some heavy elements' by next to nothing, and Bi's in Bi₂Se₃ by over half.", "We haven't compared a gradient at Tl1 and Tl2 with measurement, so the known error doesn't cover it.", "The gradients are those of the magnetic state, whose order, uneven filling of the orbitals or slight distortion can give a site a gradient or an asymmetry that the structure's symmetry forbids. Where it makes a site's atoms differ, the largest is given. An NQR line leaves out the hyperfine field of that order, which would split it.", "The remaining notes are on the crystal's structure and ground state.", "The ground state's moments on neptunium are the spins alone, without the orbital moments that spin–orbit coupling brings. The real moments on neptunium, and their order, may be quite different, or they may vanish.", "r²SCAN+U can choose the wrong magnetic order, or give one to a crystal that really has none."], "caution": "Some of these results are doubtful; see the notes after them.", "values": {"sites": {"Tl1": {"Vzz_1e21_V_per_m2": 5.01, "asymmetry": 0.3}, "Tl2": {"Vzz_1e21_V_per_m2": 6.54, "asymmetry": 0.38}, "Np": {"Vzz_1e21_V_per_m2": null}, "I1": {"Vzz_1e21_V_per_m2": 52.6, "asymmetry": 0.35, "Vzz_axis": "towards a neighbouring Tl", "isotope": "127I", "quadrupole_coupling_size_MHz": 876, "highest_NQR_line_MHz": 257}, "I2": {"Vzz_1e21_V_per_m2": -22.0, "asymmetry": 0.24, "Vzz_axis": "at 90° to its shortest bond (to Np)", "isotope": "127I", "quadrupole_coupling_size_MHz": 367, "highest_NQR_line_MHz": 109}, "I3": {"Vzz_1e21_V_per_m2": 10.0, "asymmetry": 0.71, "Vzz_axis": "at 17° to its shortest bond (to Np)", "isotope": "127I", "quadrupole_coupling_size_MHz": 167, "highest_NQR_line_MHz": 46.3}}}, "structure": {"cell": {"a": 8.933, "b": 13.174, "c": 9.673}, "sites": [["Tl", "2a", 0, 0, 0], ["Tl", "4k", 0.25, 0.25, 0.774], ["Np", "2d", 0, 0, 0.5], ["I", "4g", 0, 0.2663, 0], ["I", "4h", 0, 0.229, 0.5], ["I", "8l", 0.2422, -0.0037, 0.7174]], "relaxed_in": "r²SCAN+U (U = 1 eV on Np)", "starting_structure": "a calculated one from the Alexandria database"}, "ground_state": {"method": "r²SCAN+U", "program": "dft", "energy_above_hull_meV_per_atom": 70, "magnetic_order": "ferromagnetic", "kind_of_order_is_decided_in_this_method": false}, "notes_on_the_results": {"notes": ["In 10²¹ V/m², Vzz comes out as +1.39 (asymmetry 0.21) at Np. That isn't given as a value, since the f shell may be partly filled, and this calculation can't be relied on for which of its orbitals are filled.", "By Löwdin's projections, I1's p orbital along the axis of Vzz holds 1.48 electrons, and the two across it 1.88 each on average; I2's p orbital along the axis of Vzz holds 1.84 electrons, and the two across it 1.66 each on average; I3's p orbital along the axis of Vzz holds 1.65 electrons, and the two across it 1.75 each on average. These counts move charge from anions to cations, so they compare only between sites with like neighbours, and to about 0.03 electron. In our tests such counts followed large changes of a gradient, but not always those of about 10%.", "At Tl1 and Tl2, a coarser mesh of k-points may change the gradient by up to a quarter, or by 0.04 × 10²¹ V/m² where it is small.", "The remaining notes are on the crystal's structure and ground state.", "The magnetic order is undecided, since the lowest states are too close to rank with confidence. The spins lie 8.0 Å or more apart and hardly couple, so they would be paramagnetic at all but the lowest temperatures.", "The electrons with a U may settle in several states, and this is the lowest that a search found in this cell.", "The crystal comes out as a metal with its U, which suits insulators: a U favours moments, and an order of charges or orbitals that would open a gap can be missed."]}, "run_times": {"this_property": ["r²SCAN+U single point with electric field gradients, 2 runs (12 atoms, spin-polarised): 3.7 min (180 k-points) and 5.2 min (360 k-points) on 16 vCPUs (Intel Xeon).", "r²SCAN+U single point (12 atoms, 180 k-points, spin-polarised): 2.7 min on 16 vCPUs (Intel Xeon).", "Together these used 3.1 vCPU-hours."]}}